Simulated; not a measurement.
{"formula": "Mg4In", "space_group": "I4/m", "property": "plasma frequency and Fermi velocity", "method": {"name": "r²SCAN", "program": "The DFT code and BoltzTraP2 26.3.1", "known_error": "In our tests on 28 metals, its plasma frequencies missed the measured ones by 13% in the median and were mostly too high, most of all in the magnets Fe and FeSn, at 1.7 and 2.6 times the measured."}, "notes": ["BoltzTraP2 interpolated the bands from 708 irreducible k-points. The sums over the Fermi surface are at 300 K, without spin–orbit coupling. The plasma frequency is Drude's, unscreened. All electrons are taken to have one mean free path λ, which isn't calculated. Correlations that make electrons heavier are left out."], "values": {"plasma_frequency_eV": 7.25, "rms_fermi_velocity_1e5_m_per_s": 10.8, "resistivity_times_mean_free_path_1e-16_ohm_m2": 10.8, "lowest_plasma_frequency_eV": 7.16, "highest_plasma_frequency_eV": 7.43, "resistivity_times_mean_free_path_along_best_axis_1e-16_ohm_m2": 10.2, "resistivity_times_mean_free_path_along_worst_axis_1e-16_ohm_m2": 11.0}, "structure": {"cell": {"a": 7.062, "c": 4.504}, "sites": [["Mg", "8h", 0.1989, 0.398, 0], ["In", "2a", 0, 0, 0]], "relaxed_in": "r²SCAN", "starting_structure": "a calculated one from the Alexandria database"}, "ground_state": {"method": "r²SCAN", "program": "dft", "energy_above_hull_meV_per_atom": 18, "magnetic_order": "none"}, "notes_on_the_results": {"notes": ["The plasma frequency is 7.16 eV in the ab plane and 7.43 along c, with a root mean square of 7.25. On their own k-mesh, these sums have 0.38 states per eV and atom at the Fermi level.", "The resistivity times λ is 11.0 × 10⁻¹⁶ Ω m² in the ab plane and 10.2 along c, with a harmonic mean of 10.8."]}, "run_times": {"this_property": ["r²SCAN single point with band energies, 4 runs (5 atoms, 384 k-points): from 8 s to 17 s (both of those: bands at 320 k-points) on 4 vCPUs (AMD EPYC), summing to 50 s.", "r²SCAN single point with band energies (5 atoms, 384 k-points, bands at 708 k-points): 9 s on 16 vCPUs (AMD EPYC).", "BoltzTraP2, band interpolation and Boltzmann transport, 3 runs (5 atoms, 6 bands): from 11 s (94 irreducible k-points) to 16 s (708 irreducible k-points) on 4 vCPUs (Intel Xeon), summing to 41 s.", "Together these used 8.5 vCPU-minutes."]}}